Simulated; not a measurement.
{"formula": "Ti2I2BrCl", "space_group": "Pmn2_1", "property": "Bader charges", "method": {"name": "r²SCAN+U+rVV10 (U = 1.4 eV on Ti), with Bader's analysis of the density", "program": "our DFT code", "known_error": "In our tests on over 100 crystals, our DFT code's and VASP's mean charges of an element differed by 0.01 e in the median, and by about 0.3 e at most, in perchlorates, where our DFT code's match a calculation with all the electrons."}, "notes": ["A Bader charge is not an oxidation state: in a salt it's usually smaller, and in an alloy it also counts how the atoms share the space.", "Our own script averages the atoms' charges, and gives any maximum of the density on a bond between two like atoms of a non-metal or metalloid to those atoms.", "The values leave out spin–orbit coupling.", "The remaining notes are on the crystal's structure and ground state.", "In our tests on five chlorides and bromides, the gap in r²SCAN with a U was up to 1.5 eV too narrow.", "r²SCAN+U+rVV10 can choose the wrong magnetic order, or give one to a crystal that really has none."], "caution": "The crystal's structure or ground state is in some doubt; see the notes after the results.", "values": {"mean_charges_e": {"Ti": 1.43, "I": -0.67, "Br": -0.74, "Cl": -0.79}, "mean_basin_volumes_Å3": {"Ti": 13.0, "I": 45.2, "Br": 34.2, "Cl": 30.6}}, "structure": {"cell": {"a": 4.029, "b": 6.856, "c": 13.144}, "sites": [["Ti", "2a", 0, -0.0336, -0.0017], ["Ti", "2a", 0, 0.5169, 0.5], ["I", "2a", 0, 0.3094, 0.8658], ["I", "2a", 0, 0.8605, 0.6306], ["Br", "2a", 0, 0.1903, 0.3857], ["Cl", "2a", 0, 0.6404, 0.0954]], "relaxed_in": "r²SCAN+U+rVV10 (U = 1.4 eV on Ti)", "starting_structure": "a calculated one from the Open Quantum Materials Database"}, "ground_state": {"method": "r²SCAN+U+rVV10", "program": "our DFT code", "energy_above_hull_meV_per_atom": 16, "magnetic_order": "antiferromagnetic"}, "notes_on_the_results": {"notes": ["The remaining notes are on the crystal's structure and ground state.", "The crystal's relaxation moved far from the starting structure.", "In its magnetic order, a distortion shifts atoms by up to 0.01 Å, which is averaged out in the structure that is given."]}, "run_times": {"this_property": ["Our DFT code, r²SCAN+U+rVV10 single point with Bader charges (24 atoms, 60 k-points, spin-polarised): 2.7 min on 16 vCPUs (Intel Xeon)."]}}